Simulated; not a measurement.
{"formula": "YNbNi2Sn2", "space_group": "Pmn2_1", "property": "orbital make-up of the electronic states", "method": {"name": "r²SCAN, with Löwdin's projections of the states", "program": "our DFT code", "known_error": "In our tests on 61 crystals, our DFT code and VASP agreed within 0.05 eV on a centre and 1 point on a share nine times in ten, but another choice of orbitals often changes a share by 10 to 60% of itself, and typically moves a centre by 0.1 eV, or by 0.3 for an early metal's d and 0.7 for a metal's p."}, "notes": ["Our DFT code projects the states on free atoms' orbitals, made orthogonal by Löwdin's method, and our own script averages over energy, so counts and shares are approximate.", "A shell's centre is the mean energy of the middle 80% of its filled states, over all its element's atoms, and its marks are the means around their 10% and 90% points. Its count includes its share of the bonds, so a formally empty shell has one too.", "Energies are from the valence-band top, and states are counted down to −12 eV, or −17 for Y 4d, Nb 4d, Sn 5s and Sn 5p. A shell may have gaps between its marks, so its centre is a mean and needn't be a level. Weight in a distant band can pull a mark far out, and the centre too.", "The shares of the highest filled and the lowest empty state are means over any states that are degenerate with them. Those within 0.3 eV can differ, since a flatter band nearby can outweigh that state.", "The rest of the states lies in shells that aren't named, such as most elements' outer s, or in no orbital, as between the atoms. Most metals' empty p shells aren't projected on, so their neighbours' counts and shares take in part of that weight.", "The d shell of Y is wide enough to take in part of the neighbours' states, so its weight in the filled states can be too high.", "These states are calculated without spin–orbit coupling, which would split Sn 5p.", "The remaining notes are on the crystal's structure and ground state.", "In an intermetallic compound, boride, carbide or silicide of a transition metal, the gap in r²SCAN can be too wide as well as too narrow."], "values": {"filled_shells": {"Y 4d": {"electrons_per_atom": 2.3, "centre_eV": -1.98, "lower_mark_eV": -6.1, "upper_mark_eV": -0.3}, "Nb 4d": {"electrons_per_atom": 4.3, "centre_eV": -2.08, "lower_mark_eV": -4.8, "upper_mark_eV": -0.5}, "Ni 3d": {"electrons_per_atom": 8.8, "centre_eV": -1.98, "lower_mark_eV": -3.0, "upper_mark_eV": -0.9}, "Sn 5s": {"electrons_per_atom": 1.3, "centre_eV": -7.61, "lower_mark_eV": -8.6, "upper_mark_eV": -4.6}, "Sn 5p": {"electrons_per_atom": 3.1, "centre_eV": -2.41, "lower_mark_eV": -4.3, "upper_mark_eV": -0.5}}, "shares_within_0.3_eV_of_the_valence_band_top_percent": {"Nb 4d": 26, "Y 4d": 26, "Sn 5p": 21, "Ni 3d": 20, "the rest": 5}, "shares_within_0.3_eV_of_the_conduction_band_bottom_percent": {"Ni 3d": 36, "Nb 4d": 35, "Sn 5p": 14, "Y 4d": 12, "the rest": 3}, "shares_of_the_highest_filled_state_percent": {"Nb 4d": 41, "Y 4d": 38, "Sn 5p": 10, "Ni 3d": 3, "the rest": 8}, "shares_of_the_lowest_empty_state_percent": {"Ni 3d": 42, "Nb 4d": 29, "Y 4d": 14, "Sn 5p": 14, "the rest": 1}}, "structure": {"cell": {"a": 4.326, "b": 8.741, "c": 6.171}, "sites": [["Y", "2a", 0, 0.1214, 0], ["Nb", "2a", 0, 0.6235, 0.0119], ["Ni", "2a", 0, 0.3892, 0.2685], ["Ni", "2a", 0, 0.8504, 0.2356], ["Sn", "2a", 0, 0.1362, 0.4965], ["Sn", "2a", 0, 0.6192, 0.5179]], "relaxed_in": "r²SCAN", "starting_structure": "a calculated one from the Open Quantum Materials Database"}, "ground_state": {"method": "r²SCAN", "program": "our DFT code", "energy_above_hull_meV_per_atom": 0, "magnetic_order": "none"}, "run_times": {"this_property": ["Our DFT code, r²SCAN single point with density of states (12 atoms, 140 k-points, 819-point k-mesh for the density of states): 52 s on 16 vCPUs (AMD EPYC)."]}}